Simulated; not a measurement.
{"property": "formation energy and charge levels of a defect in a 2D semiconductor or insulator", "host": "monolayer MoTe₂ (2H)", "formula": "MoTe2", "defect": "Al on a site of Mo beside an adatom of H", "symbol": "Al_Mo–H_ad", "series": ["Atoms on a site of Mo, beside an adatom of H, in monolayer MoTe₂, with what is put in changing", "Monolayers with Al on the site of a cation beside H as an adatom, with the host changing"], "method": "Plane-wave PAW DFT in our DFT code, on a free-standing monolayer that repeats only in its plane, with no symmetry and no vibrations. r²SCAN+rVV10 made 115 rough relaxations in a cell of 36 sites at one k-point, from different sites, remade bonds, random moves and net spins, and from the lowest neutral shapes among 120 relaxations in a learned potential. The search had no starts from the learned potential PET-MAD. In 3,051 other cases its starts gave a neutral form over 0.1 eV (4% of a typical gap) below the other first starts' in 1.0%, and such a form of another defect in 2.4%. That test covered only neutral states. r²SCAN+rVV10 relaxed the lowest few at each charge in the main cell of 108 sites at Γ, and HSE06, which has no dispersion here, relaxed the lowest few of those, and each charge's shape at the next. r²SCAN+rVV10 also tried HSE06's lowest. rev-vdW-DF2 relaxed only r²SCAN+rVV10's lowest, or failing that HSE06's. Each of these three functionals has its own lattice, which is held. Forces were brought under 0.025 eV/Å. The charges from −2 to +2 were tried. The screened hybrid is a single point on HSE06's structure. It is r²SCAN with a share of exact exchange that follows the sheet's calculated screening, from 5% at short range to 100% at long range. Spin–orbit coupling is only in the values that name it, which are single points with any moment along the normal. Each listed charge's lowest state in the main cell was tested by our DFT code's search for lower electronic states. A charged cell is corrected to a lone defect by our own form of the dielectric-slab correction (after Komsa and others, Phys. Rev. X 4, 031044), with r²SCAN+rVV10's static polarisabilities and the far atoms' potentials.", "lab_check_and_known_error": "This kind missed its lab check for levels, sites and ionisation energies, and passed it for the type of doping. The levels were measured by tunnelling in Mo and W dichalcogenides on substrates, while these sheets are free, and are themselves uncertain by 0.1 to 0.35 eV. With spin–orbit shifts added, HSE06's one-electron levels missed 21 measured depths by 0.30 eV on average (14% of the gap, against a mark of 10%), mostly by being shallower, and ordered 87% of clearly different pairs rightly. Its charge transition levels missed 12 by 0.29 eV (15%), the screened hybrid's by 0.27 (14%), and both ordered only 55% rightly. HSE06 had the measured type of doping in 24 of 26 cases, and the site, shape or spin in 10 of 14, some of them measured on thicker crystals, and two hosts' ionisation energies missed by 3% on average. Before doubtful measurements were set aside those were 25 of 29, 10 of 15 and, for three hosts, 6%. No formation energy was checked against a measurement. In r²SCAN+rVV10, and mostly in Mo and W dichalcogenides, a cell about twice as large moved formation energies and levels by 0.02 eV on average (under 1% of the mean energy or gap), though a shallow carrier's can move by 0.2. In that functional VASP repeated 49 formation energies to 0.02 eV on average (0.7% of their mean size), and 99 levels to under 0.01 eV (0.3% of the gap). In 59 cases from across this kind, a search with three times the starts found an HSE06 state that was over 0.1 eV lower (4% of a typical gap) at 10 of 195 charges, by up to 0.85 eV, though at none in a Mo or W dichalcogenide.", "definitions": "A defect counts as named while its guests stay near their sites and no other atom leaves its own by most of a bond. Other defects of the same atoms, such as swaps, weren't searched in full. Charge transition levels are thermodynamic, between the lowest shapes and spins found at each charge, and include the weakly screened energy of charging a sheet in vacuum. Of the band gaps, only the screened hybrid's and G₀W₀'s have that energy too, so a level just beyond another method's edge (a negative depth) can be inside a free sheet's gap. The screened hybrid's depths can be a few tenths of an eV too large, as its gap is mostly wider than G₀W₀'s and lacks spin–orbit coupling. A substrate or a dielectric would narrow the gap, and make donors and acceptors shallower. A carrier spreads over the cell if its mean weight on the outer half of the atoms is over 60% of that on all. A charge that is only such a carrier isn't counted, and a method that doesn't hold a charge has no value for its levels. A defect that is positive at mid-gap acts as a donor, and one that is negative as an acceptor, while a neutral one may still be a deep trap. There two charges are given where a level lies within 0.1 eV, and a neutral defect's spread carrier counts as given up. The screening length is 2π times the in-plane polarisability. One-electron levels are Kohn–Sham eigenvalues above that method's valence band, aligned by the far atoms with no charge correction. They're among the ten bands on either side of the last filled one, less those that spread over the cell. Without spin or spin–orbit coupling each holds two electrons. HSE06's solid reservoirs have r²SCAN+rVV10's cells, which are scaled to its own minimum unless they hold layers, chains or molecules. In a limit that is rich in one of the host's elements, the monolayer sets the other's, and no further compound is considered. A method in which the monolayer is unstable against its elements has no such limits. Heights count from the bent sheet, and nearest atoms are in Å from the defect's middle, with z along the normal. Moments are Hirshfeld's. A small v is a vacancy.", "notes": ["Al_Mo–H_ad(0) has another spin within 0.05 eV in HSE06, so its spin is undecided.", "Al_Mo–H_ad(-1) has opposed moments in HSE06, which favours them, so it may be a broken-symmetry stand-in for the true spin state. Its largest moment is 0.7 μB there, and 0.6 in r²SCAN+rVV10.", "Al_Mo–H_ad(-2) has opposed moments in HSE06, which favours them, so it may be a broken-symmetry stand-in for the true spin state. Its largest moment is 0.7 μB there, and 0.0 in r²SCAN+rVV10, where a search found a state only 6 meV lower, probably with moments.", "In HSE06 the level to the charge +2 lies well inside the valence band, and isn't listed.", "In HSE06 and the screened hybrid the charge -2 is stable over less than 0.15 eV, which is within the method's error."], "host_values": {"lattice_constants_Å": {"HSE06": [3.512], "r²SCAN+rVV10": [3.54], "rev-vdW-DF2": [3.538]}, "bonds_in_HSE06_Å": {"Mo–Te": [2.7]}, "band_gap_eV": {"HSE06": 1.57, "screened hybrid": 1.9, "r²SCAN+rVV10": 1.17, "rev-vdW-DF2": 1.11, "r²SCAN+rVV10 with spin–orbit coupling": 1.04, "G₀W₀ from r²SCAN, on HSE06's structure": 1.67}, "valence_band_from_the_vacuum_eV": {"HSE06": -5.22, "screened hybrid": -5.4, "r²SCAN+rVV10": -5.08, "rev-vdW-DF2": -5.08, "r²SCAN+rVV10 with spin–orbit coupling": -4.95}, "static_screening_length_in_r²SCAN+rVV10_Å": 67.6, "carriers_trapped_by_the_perfect_sheet": {"about": "In the same cells and methods, the sheet with no defect was searched for a pair of holes or of electrons that traps itself, from joined atoms and broken bonds, and in HSE06 for a single carrier, from a few distortions. A positive depth means that they are lower trapped than in the band, and a negative one that the state is metastable. No barrier to trapping was calculated, and none of this was checked against a measurement.", "states": [{"carriers": "an electron", "structure_in_HSE06": "No bond is made or broken. The largest moment is 0.78 μB, on Mo.", "transition": "(0/-1)", "below_the_conduction_band_eV": {"HSE06": -0.06, "screened hybrid": 0.02}}, {"carriers": "two electrons", "structure_in_HSE06": "No bond is made or broken. The largest moment is 0.80 μB, on Mo.", "transition": "(0/-2)", "below_the_conduction_band_eV": {"HSE06": -0.33, "screened hybrid": -0.24}}]}, "formation_energy_eV_per_formula_unit": {"HSE06": -1.0, "r²SCAN+rVV10": -0.66, "rev-vdW-DF2": -0.53}}, "formation_energy_when_neutral_eV": {"from fcc Al, H₂ gas and bcc Mo": {"HSE06": 2.18, "r²SCAN+rVV10": 2.11, "rev-vdW-DF2": 2.19}, "on the two limits": "They are lower bounds, since a guest's own compounds with the host's elements may form first, which can raise them by several eV.", "Mo-rich, with Al from fcc Al and H from H₂ gas": {"HSE06": 2.18, "r²SCAN+rVV10": 2.11, "rev-vdW-DF2": 2.19}, "Te-rich, with Al from fcc Al and H from H₂ gas": {"HSE06": 1.18, "r²SCAN+rVV10": 1.45, "rev-vdW-DF2": 1.66}}, "energy_to_part_it_into_its_two_neutral_defects_eV": {"HSE06": 1.68, "r²SCAN+rVV10": 1.63, "rev-vdW-DF2": 1.66}, "charge_with_the_Fermi_level_at_mid_gap": {"HSE06": "0 or -1", "screened hybrid": "0", "r²SCAN+rVV10": "0", "rev-vdW-DF2": "0"}, "charges_stable_within_the_gap": {"HSE06": [0, -1, -2], "screened hybrid": [1, 0, -1, -2]}, "charge_transition_levels": [{"transition": "(+1/0)", "from_the_vacuum_eV": {"HSE06": -5.25, "screened hybrid": -5.2, "r²SCAN+rVV10": -5.2, "rev-vdW-DF2": -5.14, "r²SCAN+rVV10 with spin–orbit coupling": -5.15}, "above_the_valence_band_eV": {"HSE06": -0.03, "screened hybrid": 0.2, "r²SCAN+rVV10": -0.13, "rev-vdW-DF2": -0.06, "r²SCAN+rVV10 with spin–orbit coupling": -0.21}, "below_the_conduction_band_eV": {"HSE06": 1.6, "screened hybrid": 1.7, "r²SCAN+rVV10": 1.3, "rev-vdW-DF2": 1.17, "r²SCAN+rVV10 with spin–orbit coupling": 1.24}}, {"transition": "(0/-1)", "caution": "Some of these results are doubtful; see the notes after them.", "from_the_vacuum_eV": {"HSE06": -4.36, "screened hybrid": -4.3, "r²SCAN+rVV10": -4.31, "rev-vdW-DF2": -4.42, "r²SCAN+rVV10 with spin–orbit coupling": -4.29}, "above_the_valence_band_eV": {"HSE06": 0.86, "screened hybrid": 1.09, "r²SCAN+rVV10": 0.77, "rev-vdW-DF2": 0.66, "r²SCAN+rVV10 with spin–orbit coupling": 0.66}, "below_the_conduction_band_eV": {"HSE06": 0.71, "screened hybrid": 0.81, "r²SCAN+rVV10": 0.4, "rev-vdW-DF2": 0.44, "r²SCAN+rVV10 with spin–orbit coupling": 0.38}, "notes_on_the_results": {"caution": ["At the charge -1 the same atoms were 0.2 eV lower as another defect, in r²SCAN+rVV10's rough search, which isn't counted."]}}, {"transition": "(-1/-2)", "caution": "Some of these results are doubtful; see the notes after them.", "from_the_vacuum_eV": {"HSE06": -3.72, "screened hybrid": -3.67, "r²SCAN+rVV10": -3.76, "rev-vdW-DF2": -3.84, "r²SCAN+rVV10 with spin–orbit coupling": -3.74}, "above_the_valence_band_eV": {"HSE06": 1.5, "screened hybrid": 1.73, "r²SCAN+rVV10": 1.32, "rev-vdW-DF2": 1.24, "r²SCAN+rVV10 with spin–orbit coupling": 1.21}, "below_the_conduction_band_eV": {"HSE06": 0.07, "screened hybrid": 0.18, "r²SCAN+rVV10": -0.14, "rev-vdW-DF2": -0.13, "r²SCAN+rVV10 with spin–orbit coupling": -0.17}, "notes_on_the_results": {"caution": ["In HSE06 and the screened hybrid the perfect sheet's own level for trapped electrons is deeper than this one or within 0.2 eV of it, so in this step the defect holds them little better, if at all. At the charge -1 the same atoms were 0.2 eV lower as another defect, in r²SCAN+rVV10's rough search, which isn't counted. At the charge -2 the same atoms were 0.2 eV lower as another defect, in r²SCAN+rVV10's rough search, though against the neutral state the counted one then gained most of that in the main cell."]}}], "agreement_of_the_methods": "HSE06, r²SCAN+rVV10 and rev-vdW-DF2 agree on the sign of the formation energy from the elements, and span 0.08 eV, or 4% of the largest. HSE06, screened hybrid, r²SCAN+rVV10 and rev-vdW-DF2 agree on its charge at mid-gap, though a level lies close to there. From the vacuum, the 4 functionals' (+1/0) levels span 0.11 eV, or 7% of HSE06's gap. From the vacuum, the 4 functionals' (0/-1) levels span 0.12 eV, or 8% of HSE06's gap. From the vacuum, the 4 functionals' (-1/-2) levels span 0.17 eV, or 11% of HSE06's gap.", "states": [{"charge": 1, "method": "HSE06", "net_spin_μB": 1, "structure": "One Al lies 0.23 Å along the normal and 0.82 Å sideways from a site of Mo, with 5 Te at 2.63 (×2), 2.67 (×2) and 2.91 Å and 2 Mo at 2.92 Å. From it, that site's other neighbours are 1 Te at 3.70 Å. One H lies 1.37 Å beyond the sheet's outer plane of atoms, leaning from its nearest atom, with 1 Te at 1.69 Å. The Al and the H are 5.33 Å apart.", "largest_moments_μB": ["Mo 0.65", "Mo 0.36", "Mo 0.18", "Mo -0.14", "Mo -0.08", "Mo -0.08"], "Bader_charges_e": ["Al +1.88", "H -0.23"], "one_electron_levels_in_the_gap_eV": {"HSE06": ["0.58: up, empty, 68% on Mo, 30% on Te", "1.24: up, empty, 71% on Mo, 28% on Te", "1.45: up, empty, 58% on Mo, 39% on Te", "0.53: down, empty, 64% on Mo, 34% on Te", "0.94: down, empty, 70% on Mo, 28% on Te", "1.40: down, empty, 68% on Mo, 30% on Te"], "r²SCAN+rVV10 with spin–orbit coupling": ["0.09: empty", "0.28: empty", "0.44: empty", "0.78: empty", "0.98: empty"]}, "charge_correction_eV": 0.65, "nearest_atoms": ["Al 1.74 1.02 -0.24", "H -1.74 -1.02 3.25", "Te -0.85 -0.50 1.91", "Te -0.61 -0.33 -1.30", "Te 2.95 -0.57 -1.95", "Te 0.99 2.88 -1.95", "Te 2.82 -0.46 1.69", "Te 1.01 2.72 1.69", "Mo 2.89 3.70 -0.09", "Mo 4.63 0.65 -0.09", "Te -4.36 -0.45 1.97", "Te -2.56 -3.57 1.94", "Mo -0.84 -2.62 0.16", "Mo -2.70 0.53 0.15", "Mo 2.90 -2.56 -0.02", "Te 4.60 2.65 -1.90", "Mo -0.76 3.85 -0.01", "Te 4.57 2.63 1.73", "Te -2.44 2.66 1.81", "Te 1.11 -3.49 1.83"], "next_states_found": [{"higher_by_eV": {"HSE06": 0.09}, "net_spin_μB": 3, "structure": "One Al lies 0.25 Å along the normal and 0.50 Å sideways from a site of Mo, with 5 Te at 2.66 (×2), 2.69 and 2.71 (×2) Å and 2 Mo at 3.26 Å. From it, that site's other neighbours are 1 Te at 3.77 Å. One H lies 1.71 Å along the normal and 0.80 Å sideways from a site of Mo, with 1 Te at 1.69 Å. The sheet bends by 0.1 Å across the cell. The Al and the H are 2.39 Å apart."}, {"higher_by_eV": {"HSE06": 0.1}, "net_spin_μB": 1, "structure": "One Al lies 0.26 Å along the normal and 0.49 Å sideways from a site of Mo, with 5 Te at 2.66 (×2), 2.68 and 2.71 (×2) Å and 2 Mo at 3.26 Å. From it, that site's other neighbours are 1 Te at 3.78 Å. One H lies 1.72 Å along the normal and 0.80 Å sideways from a site of Mo, with 1 Te at 1.69 Å. The sheet bends by 0.1 Å across the cell. The Al and the H are 2.40 Å apart. Its moments are opposed (a broken-symmetry state), so this isn't a true gap between multiplets."}]}, {"charge": 0, "method": "HSE06", "net_spin_μB": 2, "structure": "One Al lies 0.24 Å along the normal and 0.77 Å sideways from a site of Mo, with 5 Te at 2.64 (×2), 2.67 (×2) and 2.84 Å and 2 Mo at 2.95 Å. From it, that site's other neighbours are 1 Te at 3.65 Å. One H lies 1.37 Å beyond the sheet's outer plane of atoms, leaning from its nearest atom, with 1 Te at 1.69 Å. The Al and the H are 5.30 Å apart.", "largest_moments_μB": ["Mo 0.65", "Mo 0.65", "Mo 0.40", "Mo 0.40", "Mo 0.18", "Mo 0.18", "Mo -0.12"], "Bader_charges_e": ["Al +1.90", "H -0.24"], "one_electron_levels_in_the_gap_eV": {"HSE06": ["0.08: up, filled, 64% on Mo, 34% on Te", "1.14: up, empty, 71% on Mo, 28% on Te", "1.35: up, empty, 56% on Mo, 40% on Te", "0.96: down, empty, 70% on Mo, 27% on Te", "1.11: down, empty, 69% on Mo, 30% on Te"], "r²SCAN+rVV10 with spin–orbit coupling": ["0.46: empty", "0.57: empty", "0.75: empty", "0.96: empty"]}, "nearest_atoms": ["Al 1.72 1.00 -0.25", "H -1.72 -1.00 3.25", "Te -0.83 -0.48 1.92", "Te -0.56 -0.32 -1.30", "Te 1.00 2.88 -1.96", "Te 2.99 -0.57 -1.96", "Te 2.86 -0.46 1.68", "Te 1.03 2.71 1.68", "Mo 4.65 0.66 -0.10", "Mo 2.90 3.70 -0.10", "Te -2.55 -3.55 1.94", "Te -4.35 -0.43 1.94", "Mo -0.84 -2.59 0.16", "Mo -2.66 0.57 0.16", "Mo -0.73 3.83 -0.02", "Mo 2.95 -2.55 -0.02", "Te 4.61 2.66 -1.90", "Te 4.58 2.64 1.72", "Te 1.13 -3.46 1.81", "Te -2.43 2.70 1.81"], "next_states_found": [{"higher_by_eV": {"HSE06": 0.02}, "net_spin_μB": 0, "structure": "One Al lies 0.24 Å along the normal and 0.73 Å sideways from a site of Mo, with 5 Te at 2.64 (×2), 2.68 (×2) and 2.81 Å and 2 Mo at 2.98 Å. From it, that site's other neighbours are 1 Te at 3.62 Å. One H lies 1.37 Å beyond the sheet's outer plane of atoms, leaning from its nearest atom, with 1 Te at 1.69 Å. The Al and the H are 5.27 Å apart. Its moments are opposed (a broken-symmetry state), so this isn't a true gap between multiplets."}, {"higher_by_eV": {"HSE06": 0.2}, "net_spin_μB": 2, "structure": "One Al lies 0.25 Å along the normal and 0.75 Å sideways from a site of Mo, with 5 Te at 2.64 (×2), 2.69 (×2) and 2.80 Å and 2 Mo at 2.97 Å. From it, that site's other neighbours are 1 Te at 3.99 Å. One H lies 1.74 Å along the normal and 0.79 Å sideways from a site of Mo, with 1 Te at 1.69 Å. The sheet bends by 0.2 Å across the cell. The Al and the H are 2.58 Å apart."}]}, {"charge": -1, "method": "HSE06", "net_spin_μB": 1, "structure": "One Al lies 0.22 Å along the normal and 0.73 Å sideways from a site of Mo, with 5 Te at 2.65 (×3), 2.67 and 2.81 Å and 2 Mo at 3.00 Å. From it, that site's other neighbours are 1 Te at 3.60 Å. One H lies 1.37 Å beyond the sheet's outer plane of atoms, leaning from its nearest atom, with 1 Te at 1.69 Å. The Al and the H are 5.25 Å apart.", "largest_moments_μB": ["Mo 0.70", "Mo -0.69", "Mo 0.64", "Mo 0.56", "Mo 0.17", "Mo -0.16", "Mo -0.14"], "Bader_charges_e": ["Al +1.91", "H -0.26"], "one_electron_levels_in_the_gap_eV": {"HSE06": ["0.08: up, filled, 70% on Mo, 29% on Te", "0.25: up, filled, 62% on Mo, 35% on Te", "1.17: up, empty, 60% on Mo, 37% on Te", "0.08: down, filled, 64% on Mo, 32% on Te", "0.26: down, filled, 66% on Mo, 32% on Te", "1.16: down, empty, 69% on Mo, 29% on Te"], "r²SCAN+rVV10 with spin–orbit coupling": ["0.06: filled", "0.21 (×2): filled", "0.47: empty"]}, "charge_correction_eV": 0.63, "nearest_atoms": ["Al 1.70 0.99 -0.23", "H -1.70 -0.99 3.25", "Te -0.80 -0.47 1.91", "Te -0.55 -0.31 -1.31", "Te 2.99 -0.55 -1.94", "Te 1.01 2.89 -1.94", "Te 2.85 -0.45 1.68", "Te 1.03 2.73 1.68", "Te -2.55 -3.54 1.93", "Mo 2.89 3.73 -0.09", "Te -4.34 -0.43 1.95", "Mo 4.68 0.65 -0.09", "Mo -0.82 -2.58 0.16", "Mo -2.66 0.55 0.16", "Mo 2.97 -2.56 -0.02", "Mo -0.71 3.88 -0.02", "Te 4.61 2.66 -1.88", "Te 4.58 2.65 1.72", "Te 1.14 -3.46 1.82", "Te -2.41 2.70 1.79"], "next_states_found": [{"higher_by_eV": {"HSE06": 0.06}, "net_spin_μB": 1, "structure": "One Al lies 0.15 Å along the normal and 0.86 Å sideways from a site of Mo, with 5 Te at 2.64 (×4) and 2.97 Å and 2 Mo at 2.92 Å. From it, that site's other neighbours are 1 Te at 3.63 Å. One H lies 1.35 Å beyond the sheet's outer plane of atoms, leaning from its nearest atom, with 1 Te at 1.69 Å. The Al and the H are 5.27 Å apart. Its moments are opposed (a broken-symmetry state), so this isn't a true gap between multiplets."}, {"higher_by_eV": {"HSE06": 0.22}, "net_spin_μB": 1, "structure": "One Al lies 0.24 Å along the normal and 0.72 Å sideways from a site of Mo, with 5 Te at 2.65 (×2), 2.67, 2.69 and 2.79 Å and 2 Mo at 3.00 Å. From it, that site's other neighbours are 1 Te at 3.94 Å. One H lies 1.73 Å along the normal and 0.78 Å sideways from a site of Mo, with 1 Te at 1.69 Å. The sheet bends by 0.2 Å across the cell. The Al and the H are 2.52 Å apart. Its moments are opposed (a broken-symmetry state), so this isn't a true gap between multiplets."}]}, {"charge": -2, "method": "HSE06", "net_spin_μB": 0, "structure": "One Al lies 0.23 Å along the normal and 0.72 Å sideways from a site of Mo, with 5 Te at 2.66 (×4) and 2.78 Å and 2 Mo at 3.02 Å. From it, that site's other neighbours are 1 Te at 3.58 Å. One H lies 1.36 Å beyond the sheet's outer plane of atoms, leaning from its nearest atom, with 1 Te at 1.70 Å. The Al and the H are 5.24 Å apart.", "largest_moments_μB": ["Mo -0.71", "Mo -0.70", "Mo 0.69", "Mo 0.69", "Mo 0.14", "Mo -0.08", "Mo -0.08"], "Bader_charges_e": ["Al +1.93", "H -0.27"], "one_electron_levels_in_the_gap_eV": {"HSE06": ["0.17: up, filled, 63% on Mo, 34% on Te", "0.23: up, filled, 64% on Mo, 31% on Te, 5% on Al", "0.42: up, filled, 64% on Mo, 34% on Te", "0.08: down, filled, 71% on Mo, 27% on Te", "0.16: down, filled, 69% on Mo, 30% on Te", "0.48: down, filled, 54% on Mo, 42% on Te"], "r²SCAN+rVV10 with spin–orbit coupling": ["0.10 (×2): filled", "0.30 (×2): filled", "0.37 (×2): filled"]}, "charge_correction_eV": 2.58, "nearest_atoms": ["Al 1.70 0.98 -0.24", "H -1.70 -0.98 3.23", "Te -0.79 -0.46 1.90", "Te -0.52 -0.31 -1.31", "Te 3.01 -0.56 -1.94", "Te 1.02 2.88 -1.94", "Te 1.04 2.71 1.67", "Te 2.87 -0.46 1.68", "Te -4.33 -0.44 1.94", "Te -2.54 -3.54 1.94", "Mo 4.69 0.62 -0.09", "Mo 2.89 3.75 -0.09", "Mo -2.64 0.57 0.16", "Mo -0.82 -2.58 0.16", "Mo -0.73 3.86 -0.03", "Mo 2.99 -2.57 -0.03", "Te 4.60 2.65 -1.87", "Te 4.57 2.64 1.70", "Te -2.41 2.71 1.81", "Te 1.14 -3.45 1.80"], "next_states_found": [{"higher_by_eV": {"HSE06": 0.13}, "net_spin_μB": 0, "structure": "One Al lies 0.23 Å along the normal and 0.73 Å sideways from a site of Mo, with 5 Te at 2.64 (×2), 2.66 (×2) and 2.78 Å and 2 Mo at 3.02 Å. From it, that site's other neighbours are 1 Te at 3.55 Å. One H lies 1.33 Å beyond the sheet's outer plane of atoms, leaning from its nearest atom, with 1 Te at 1.70 Å. The Al and the H are 5.22 Å apart."}, {"higher_by_eV": {"HSE06": 0.18}, "net_spin_μB": 2, "structure": "One Al lies 0.24 Å along the normal and 0.69 Å sideways from a site of Mo, with 5 Te at 2.65 (×2), 2.66 (×2) and 2.77 Å and 2 Mo at 3.05 Å. From it, that site's other neighbours are 1 Te at 3.61 Å. One H lies 1.37 Å beyond the sheet's outer plane of atoms, leaning from its nearest atom, with 1 Te at 1.70 Å. The sheet bends by 0.1 Å across the cell. The Al and the H are 5.27 Å apart. Its moments are opposed (a broken-symmetry state), so this isn't a true gap between multiplets."}]}], "lowest_neutral_shapes_of_the_search": [{"method": "r²SCAN+rVV10, roughly, in the small cell", "above_the_lowest_eV": 0.0, "net_spin_μB": 2, "structure": "One Al lies 0.25 Å along the normal and 0.82 Å sideways from a site of Mo, with 5 Te at 2.63 (×2), 2.68 (×2) and 2.94 Å and 2 Mo at 2.95 Å. From it, that site's other neighbours are 1 Te at 3.66 Å. One H lies 1.39 Å beyond the sheet's outer plane of atoms, leaning from its nearest atom, with 1 Te at 1.70 Å. The Al and the H are 5.30 Å apart."}, {"method": "r²SCAN+rVV10, roughly, in the small cell", "above_the_lowest_eV": 0.21, "net_spin_μB": 2, "structure": "One Al lies 0.25 Å along the normal and 0.79 Å sideways from a site of Mo, with 5 Te at 2.65 (×2), 2.69, 2.71 and 2.80 Å and 2 Mo at 2.93 and 2.97 Å. From it, that site's other neighbours are 1 Te at 4.01 Å. One H lies 1.73 Å along the normal and 0.79 Å sideways from a site of Mo, with 1 Te at 1.69 Å. The Al and the H are 2.57 Å apart."}, {"method": "r²SCAN+rVV10, roughly, in the small cell", "above_the_lowest_eV": 0.66, "net_spin_μB": 4, "structure": "One Al lies 0.26 Å along the normal and 0.56 Å sideways from a site of Mo, with 5 Te at 2.66 (×2), 2.71 (×2) and 2.73 Å and 1 Mo at 3.24 Å. From it, that site's other neighbours are 1 Te at 3.84 Å. One H lies 1.68 Å along the normal and 0.82 Å sideways from a site of Mo, with 1 Te at 1.69 Å. The Al and the H are 2.42 Å apart."}], "run_times": ["r²SCAN+rVV10 single point in our DFT code (36 atoms): 14 s on 4 vCPUs (AMD EPYC).", "r²SCAN+rVV10 rough relaxations of the search, up to eight in turn, in our DFT code, 21 runs (37 atoms): 105 to 1,210 s each on 4 vCPUs (AMD EPYC 9755).", "relaxations with a learned potential, and not DFT (37 atoms): 3 s on one shared H100.", "r²SCAN+rVV10 single point in our DFT code, 7 runs (108 to 109 atoms): 46 to 518 s each on 16 vCPUs (AMD EPYC, AMD EPYC 9755, Intel Xeon 6975P-C).", "r²SCAN+rVV10 relaxation in our DFT code, 18 runs (109 atoms): 150 to 1,376 s each on 16 vCPUs (AMD EPYC 9755, Intel Xeon 6975P-C).", "HSE06 single point in our DFT code (108 atoms): 408 s on 16 vCPUs (AMD EPYC).", "HSE06 relaxation in our DFT code, 18 runs (109 atoms): 17 to 54 s each on one H100.", "HSE06 search for a lower electronic state in our DFT code, 6 runs (109 atoms): 82 to 186 s each on one H100.", "r²SCAN+rVV10 search for a lower electronic state in our DFT code, 5 runs (109 atoms): 952 to 3,028 s each on 16 vCPUs (AMD EPYC 9755, Intel Xeon 6975P-C).", "screened hybrid single point in our DFT code (108 atoms): 43 s on one H200.", "screened hybrid single point with a search for a lower electronic state in our DFT code, 5 runs (109 atoms): 67 to 224 s each on one H100.", "rev-vdW-DF2 single point in our DFT code (108 atoms): 52 s on 16 vCPUs (AMD EPYC).", "rev-vdW-DF2 relaxation with a search for a lower electronic state in our DFT code, 5 runs (109 atoms): 218 to 938 s each on 16 vCPUs (AMD EPYC 9755, Intel Xeon Platinum 8488C).", "r²SCAN+rVV10 spin–orbit single point in our DFT code (108 atoms): 17 s on one H100.", "r²SCAN+rVV10 spin–orbit single point with a search for a lower electronic state in our DFT code, 5 runs (109 atoms): 27 to 147 s each on one H100.", "r²SCAN+rVV10 search for a lower electronic state in our DFT code, in which at least one calculation stopped for want of memory (109 atoms): 681 s on 16 vCPUs (AMD EPYC 9755).", "r²SCAN+rVV10 search for a lower electronic state in our DFT code (109 atoms): 77 s on one H100."]}